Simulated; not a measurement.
{"case": "Pb in place of Ge at the interface of GaAs on Ge(110)", "method": "The results below are calculated by density functional theory, and not measured. Each follows the name of its functional. The learned potential PET-MAD relaxed 122 starting structures. From its lowest and displacements of the best, r²SCAN in our DFT code (PAW, 500 eV, Gaussian smearing of 0.1 eV) relaxed 14 to 0.02 eV/Å on a shifted 3×2 k-mesh, and gave the listed sites' values on 8×6. The cell keeps the clean superlattice's size. HSE06, also in our DFT code, ran on the whole cell at r²SCAN's structures. Its value is its difference from r²SCAN on 3×2, added to r²SCAN's. Taking that on 2×2 instead moves the energies and shifts that are given by up to 0.01 eV. Band edges are the bulk crystal's in the same functional, placed in the cell by the potential at its atoms. A site has spin only where a moment is given. Nothing has spin–orbit coupling.", "check_against_measurements": "Eight partition energies, of B, P and As between Si or Ge and SiGe and of Be and Zn at junctions on GaAs and InP, were compared with values worked out from measured concentrations, after scaling to the measured alloy where that differed. r²SCAN had the preferred side right in all eight and missed them by 0.05 eV (root mean square), and HSE06 by 0.07 eV, against 0.12 eV for guessing no preference. Arsenic was tested only against Ge, and the values on Si are means over two ordered alloys, of which that with 25% Ge gave P no preference. No measurement tested the segregation energies to the interface itself, the shifts, the offsets, any interstitial, any other dopant or host, or any other sort of junction.", "numerical_checks": "In 13 cases at such junctions, r²SCAN single points in VASP came within 0.02 eV of our DFT code's for one segregation energy each and any shift, and a finer k-mesh moved those by up to 0.02 eV. A longer search found no lower site for that energy. In eight more, with Li, Na, Cu, Br, Tl, Pb, Sc and Cd, r²SCAN in VASP came within 0.03 eV.", "limits": "This is one ordered interface at 0 K, with one dopant atom in each cell. It has no steps, dislocations, vacancies, clusters or second phases, which can dominate a real sample, and nothing tests whether so much of the dopant would dissolve.", "interface": "Calculated figures here are r²SCAN's, unless another method is named. The cell is a coherent (110) superlattice of 28 Å of Ge and 28 Å of GaAs, in the diamond and zinc-blende structures, at r²SCAN's lattice constant of Ge (a = 5.676 Å). The GaAs is stretched by 0.2% in the plane. Each interface has as many Ge–Ga as Ge–As bonds, and so is neutral. The atoms and the period were relaxed in r²SCAN from the ideal lattice's sites. No intermixed or stepped interface was tried, and there are no dislocations.", "definitions": "The segregation energy is that of the cell with Pb on the lowest site found at the interface, less that with it on the lowest found in one side's interior, both in place of Ge. It is negative where the dopant prefers the interface, which reaches from about 4.0 Å under the boundary to 4.0 Å over it. The boundary is the height at which Ge, below, meets GaAs. The energies in sites count from that lowest site at the interface. Every cell is neutral and has one dopant, so in an interior too the dopants form a sheet. Its carriers can pass to the other side, 1 to 2 nm away, so that reference isn't a bulk crystal's at a set Fermi level. The shift is the rise that the dopant gives to the bands of GaAs against those of Ge, from the electrostatic potential at each side's deep atoms, followed along its slope to the boundary. Only one of the cell's two interfaces is doped. An offset is the edge of GaAs less that of Ge. Pb was also tried as an interstitial, with DFT only where the potential put that near the lowest. Sites that replace different atoms are compared at the chemical potentials that the crystals Ge and GaAs set. It wasn't tried in place of As or Ga, where it may lie lower.", "warnings": ["There is no value at a lower density, so how far the results are from a lone dopant's is untested."], "dopant_density_in_1e14_per_cm2": 1.46, "segregation_energy_eV": {"from the interior of Ge": {"r2SCAN": -0.11, "HSE06": -0.09}}, "band_offset_shift_eV": {"r2SCAN": 0.04, "HSE06": 0.05}, "lowest_site_at_the_interface": {"relaxed_in": "r2SCAN", "place": "the first atomic layer of Ge", "sort": "in place of Ge", "height_over_the_boundary_A": -1.1, "neighbours": "3 Ge at 2.64 to 2.66 Å and 1 As at 2.69 Å", "replaces_atom": 82}, "band_offsets_eV": {"r2SCAN": {"clean": {"valence": -0.52, "conduction": 0.06}, "doped": {"valence": -0.48, "conduction": 0.1}}, "HSE06": {"clean": {"valence": -0.56, "conduction": 0.02}, "doped": {"valence": -0.51, "conduction": 0.07}}}, "sites": [{"relaxed_in": "r2SCAN", "place": "the interior of Ge", "sort": "in place of Ge", "height_over_the_boundary_A": -15.0, "neighbours": "4 Ge at 2.64 to 2.65 Å", "replaces_atom": 37, "counts_as_the_interface": false, "energy_eV": {"r2SCAN": 0.11, "HSE06": 0.09}}, {"relaxed_in": "r2SCAN", "place": "the fourth atomic layer of Ge", "sort": "in place of Ge", "height_over_the_boundary_A": -7.0, "neighbours": "4 Ge at 2.64 to 2.65 Å", "replaces_atom": 61, "counts_as_the_interface": false, "energy_eV": {"r2SCAN": 0.1}}, {"relaxed_in": "r2SCAN", "place": "the second atomic layer of Ge", "sort": "in place of Ge", "height_over_the_boundary_A": -3.0, "neighbours": "4 Ge at 2.64 to 2.65 Å", "replaces_atom": 73, "counts_as_the_interface": true, "energy_eV": {"r2SCAN": 0.13}, "band_offset_shift_eV": {"r2SCAN": 0.0}}, {"relaxed_in": "r2SCAN", "place": "the second atomic layer of Ge", "sort": "in place of Ge", "height_over_the_boundary_A": -3.0, "neighbours": "4 Ge at 2.64 to 2.66 Å", "replaces_atom": 76, "counts_as_the_interface": true, "energy_eV": {"r2SCAN": 0.09, "HSE06": 0.07}, "band_offset_shift_eV": {"r2SCAN": -0.01, "HSE06": -0.01}}, {"relaxed_in": "r2SCAN", "place": "the first atomic layer of Ge", "sort": "in place of Ge", "height_over_the_boundary_A": -1.1, "neighbours": "3 Ge at 2.64 to 2.66 Å and 1 As at 2.69 Å", "replaces_atom": 82, "counts_as_the_interface": true, "energy_eV": {"r2SCAN": 0.0, "HSE06": 0.0}, "band_offset_shift_eV": {"r2SCAN": 0.04, "HSE06": 0.05}}, {"relaxed_in": "r2SCAN", "place": "the first atomic layer of Ge", "sort": "in place of Ge", "height_over_the_boundary_A": -0.9, "neighbours": "1 Ga at 2.62 Å and 3 Ge at 2.64 Å", "replaces_atom": 79, "counts_as_the_interface": true, "energy_eV": {"r2SCAN": 0.15}, "band_offset_shift_eV": {"r2SCAN": -0.05}}], "change_in_an_electrons_potential_energy": {"about": "In r²SCAN, with the dopant on that lowest site: the median over the other atoms in slices of 4 Å, against the deep atoms of Ge.", "height_over_the_boundary_A": [-26, -22, -18, -14, -10, -6, -2, 2, 6, 10, 14, 18, 22, 26], "eV": [0.01, 0.01, 0.0, 0.0, 0.0, -0.01, 0.01, 0.03, 0.03, 0.02, 0.02, 0.02, 0.01, 0.01]}, "structures": {"about": "Cartesian positions in Å, both relaxed in r²SCAN. The doped one has the lowest site at the interface, and began from PET-MAD's relaxed structure. Atoms count from 1.", "cell": [[6.9517, 0.0, 0.0], [0.0, 9.8311, 0.0], [0.0, 0.0, 56.123]], "boundary_z": 27.78, "clean": ["Ge 0.019 -0.013 0.738", "Ge 2.336 3.264 0.738", "Ge 4.653 6.541 0.738", "Ge 4.656 8.997 0.683", "Ge 0.021 2.443 0.683", "Ge 2.338 5.720 0.683", "Ge 1.227 8.964 2.706", "Ge 3.544 2.410 2.706", "Ge 5.861 5.687 2.706", "Ge 3.544 -0.049 2.719", "Ge 5.862 3.228 2.719", "Ge 1.227 6.505 2.719", "Ge 4.695 8.970 4.725", "Ge 0.060 2.416 4.725", "Ge 2.377 5.693 4.725", "Ge 0.061 -0.043 4.710", "Ge 2.378 3.234 4.710", "Ge 4.695 6.511 4.710", "Ge 3.538 -0.044 6.728", "Ge 5.855 3.233 6.728", "Ge 1.221 6.511 6.728", "Ge 1.220 8.970 6.718", "Ge 3.537 2.415 6.718", "Ge 5.854 5.692 6.718", "Ge 0.062 -0.043 8.726", "Ge 2.379 3.234 8.726", "Ge 4.696 6.511 8.726", "Ge 4.695 8.970 8.732", "Ge 0.061 2.416 8.732", "Ge 2.378 5.693 8.733", "Ge 1.219 8.970 10.732", "Ge 3.537 2.416 10.732", "Ge 5.854 5.693 10.732", "Ge 3.538 -0.043 10.737", "Ge 5.855 3.234 10.737", "Ge 1.220 6.511 10.737", "Ge 4.695 8.970 12.743", "Ge 0.060 2.416 12.743", "Ge 2.378 5.693 12.743", "Ge 0.061 -0.044 12.738", "Ge 2.379 3.234 12.738", "Ge 4.696 6.511 12.738", "Ge 3.537 -0.043 14.748", "Ge 5.854 3.234 14.748", "Ge 1.220 6.511 14.748", "Ge 1.219 8.970 14.744", "Ge 3.536 2.416 14.744", "Ge 5.853 5.693 14.744", "Ge 0.061 -0.043 16.750", "Ge 2.378 3.234 16.750", "Ge 4.696 6.511 16.750", "Ge 4.695 8.970 16.755", "Ge 0.060 2.416 16.755", "Ge 2.377 5.693 16.755", "Ge 1.218 8.970 18.755", "Ge 3.536 2.416 18.755", "Ge 5.853 5.693 18.755", "Ge 3.537 -0.043 18.761", "Ge 5.854 3.234 18.761", "Ge 1.219 6.511 18.761", "Ge 4.695 8.970 20.769", "Ge 0.060 2.416 20.769", "Ge 2.377 5.693 20.769", "Ge 0.061 -0.043 20.759", "Ge 2.378 3.234 20.759", "Ge 4.696 6.511 20.759", "Ge 3.536 -0.043 22.777", "Ge 5.853 3.234 22.777", "Ge 1.218 6.511 22.777", "Ge 1.218 8.970 22.762", "Ge 3.535 2.416 22.762", "Ge 5.852 5.694 22.762", "Ge 0.068 -0.048 24.769", "Ge 2.385 3.229 24.769", "Ge 4.702 6.506 24.769", "Ge 4.702 8.964 24.782", "Ge 0.067 2.410 24.782", "Ge 2.384 5.687 24.782", "Ge 1.179 8.997 26.805", "Ge 3.496 2.443 26.805", "Ge 5.813 5.721 26.805", "Ge 3.494 -0.013 26.750", "Ge 5.811 3.264 26.750", "Ge 1.176 6.541 26.750", "As 4.599 9.035 28.805", "As -0.036 2.481 28.805", "As 2.282 5.759 28.805", "Ga -0.019 0.012 28.759", "Ga 2.298 3.289 28.759", "Ga 4.615 6.566 28.759", "Ga 3.405 0.049 30.794", "Ga 5.722 3.326 30.794", "Ga 1.087 6.603 30.794", "As 1.091 9.059 30.805", "As 3.408 2.505 30.805", "As 5.725 5.782 30.805", "Ga -0.062 0.042 32.807", "Ga 2.255 3.319 32.807", "Ga 4.572 6.596 32.807", "As 4.573 9.054 32.792", "As -0.061 2.500 32.792", "As 2.256 5.777 32.792", "As 1.098 9.054 34.805", "As 3.415 2.500 34.805", "As 5.732 5.777 34.805", "Ga 3.414 0.042 34.797", "Ga 5.731 3.319 34.797", "Ga 1.097 6.596 34.797", "As 4.574 9.053 36.799", "As -0.061 2.499 36.799", "As 2.257 5.776 36.800", "Ga -0.061 0.042 36.806", "Ga 2.256 3.319 36.806", "Ga 4.573 6.596 36.806", "Ga 3.414 0.042 38.802", "Ga 5.732 3.319 38.802", "Ga 1.097 6.596 38.802", "As 1.098 9.053 38.806", "As 3.416 2.499 38.806", "As 5.733 5.776 38.806", "Ga -0.061 0.042 40.807", "Ga 2.256 3.319 40.807", "Ga 4.573 6.596 40.807", "As 4.574 9.053 40.804", "As -0.060 2.499 40.804", "As 2.257 5.776 40.804", "As 1.098 9.053 42.808", "As 3.416 2.499 42.808", "As 5.733 5.776 42.808", "Ga 3.415 0.042 42.805", "Ga 5.732 3.319 42.805", "Ga 1.097 6.596 42.805", "As 4.574 9.053 44.806", "As -0.060 2.499 44.806", "As 2.257 5.776 44.806", "Ga -0.061 0.042 44.810", "Ga 2.256 3.319 44.810", "Ga 4.573 6.596 44.810", "Ga 3.414 0.042 46.806", "Ga 5.732 3.319 46.806", "Ga 1.097 6.596 46.806", "As 1.098 9.054 46.812", "As 3.415 2.500 46.812", "As 5.733 5.777 46.812", "Ga -0.062 0.042 48.815", "Ga 2.255 3.319 48.815", "Ga 4.573 6.596 48.815", "As 4.574 9.054 48.806", "As -0.061 2.500 48.806", "As 2.257 5.777 48.806", "As 1.098 9.054 50.819", "As 3.415 2.500 50.820", "As 5.732 5.777 50.820", "Ga 3.414 0.043 50.805", "Ga 5.731 3.320 50.805", "Ga 1.097 6.597 50.805", "As 4.567 9.059 52.807", "As -0.068 2.505 52.807", "As 2.250 5.782 52.807", "Ga -0.071 0.049 52.818", "Ga 2.246 3.326 52.818", "Ga 4.564 6.603 52.818", "Ga 3.457 0.012 54.852", "Ga 5.774 3.289 54.852", "Ga 1.140 6.566 54.852", "As 1.124 9.036 54.806", "As 3.441 2.481 54.806", "As 5.758 5.758 54.806"], "doped": ["Ge 0.033 -0.012 0.700", "Ge 2.350 3.265 0.700", "Ge 4.667 6.542 0.700", "Ge 4.671 8.998 0.644", "Ge 0.036 2.444 0.645", "Ge 2.354 5.721 0.645", "Ge 1.242 8.964 2.664", "Ge 3.559 2.410 2.665", "Ge 5.876 5.687 2.665", "Ge 3.559 -0.048 2.676", "Ge 5.876 3.229 2.677", "Ge 1.241 6.506 2.677", "Ge 4.710 8.970 4.678", "Ge 0.076 2.416 4.680", "Ge 2.393 5.693 4.680", "Ge 0.075 -0.042 4.664", "Ge 2.393 3.235 4.665", "Ge 4.710 6.512 4.665", "Ge 3.553 -0.043 6.677", "Ge 5.870 3.234 6.680", "Ge 1.235 6.511 6.680", "Ge 1.236 8.969 6.668", "Ge 3.553 2.415 6.670", "Ge 5.870 5.692 6.670", "Ge 0.077 -0.044 8.672", "Ge 2.394 3.234 8.674", "Ge 4.711 6.510 8.674", "Ge 4.712 8.969 8.676", "Ge 0.077 2.415 8.681", "Ge 2.394 5.692 8.680", "Ge 1.237 8.969 10.674", "Ge 3.554 2.415 10.677", "Ge 5.871 5.691 10.677", "Ge 3.554 -0.044 10.676", "Ge 5.871 3.233 10.682", "Ge 1.236 6.510 10.682", "Ge 4.713 8.968 12.675", "Ge 0.078 2.414 12.685", "Ge 2.395 5.691 12.684", "Ge 0.078 -0.044 12.677", "Ge 2.396 3.233 12.681", "Ge 4.713 6.510 12.680", "Ge 3.555 -0.044 14.673", "Ge 5.872 3.232 14.688", "Ge 1.237 6.510 14.687", "Ge 1.238 8.968 14.678", "Ge 3.555 2.414 14.684", "Ge 5.872 5.690 14.683", "Ge 0.080 -0.045 16.681", "Ge 2.397 3.233 16.689", "Ge 4.714 6.509 16.686", "Ge 4.716 8.968 16.670", "Ge 0.079 2.414 16.692", "Ge 2.396 5.691 16.691", "Ge 1.242 8.966 18.680", "Ge 3.555 2.414 18.692", "Ge 5.871 5.691 18.690", "Ge 3.557 -0.045 18.665", "Ge 5.873 3.233 18.698", "Ge 1.238 6.508 18.696", "Ge 4.719 8.969 20.657", "Ge 0.082 2.408 20.700", "Ge 2.395 5.693 20.705", "Ge 0.083 -0.045 20.679", "Ge 2.398 3.233 20.700", "Ge 4.713 6.508 20.694", "Ge 3.554 -0.042 22.644", "Ge 5.877 3.218 22.711", "Ge 1.227 6.525 22.705", "Ge 1.247 8.978 22.678", "Ge 3.552 2.419 22.709", "Ge 5.874 5.668 22.690", "Ge 0.084 -0.047 24.677", "Ge 2.385 3.272 24.705", "Ge 4.731 6.469 24.697", "Ge 4.774 8.906 24.561", "Ge 0.073 2.418 24.738", "Ge 2.384 5.723 24.714", "Ge 0.989 8.948 26.782", "Ge 3.495 2.640 26.781", "Ge 5.819 5.733 26.778", "Pb 3.475 0.002 26.686", "Ge 5.834 3.296 26.718", "Ge 1.168 6.526 26.714", "As 4.641 8.993 28.955", "As -0.033 2.489 28.783", "As 2.276 5.808 28.802", "Ga -0.037 0.015 28.798", "Ga 2.288 3.348 28.767", "Ga 4.637 6.554 28.771", "Ga 3.413 0.053 30.860", "Ga 5.734 3.317 30.791", "Ga 1.087 6.626 30.798", "As 1.108 9.077 30.825", "As 3.414 2.511 30.793", "As 5.739 5.764 30.812", "Ga -0.053 0.049 32.822", "Ga 2.266 3.326 32.798", "Ga 4.580 6.599 32.807", "As 4.588 9.057 32.839", "As -0.050 2.501 32.792", "As 2.264 5.783 32.787", "As 1.111 9.057 34.814", "As 3.424 2.505 34.801", "As 5.742 5.780 34.804", "Ga 3.424 0.048 34.826", "Ga 5.740 3.325 34.794", "Ga 1.107 6.600 34.794", "As 4.587 9.057 36.817", "As -0.050 2.503 36.794", "As 2.267 5.781 36.795", "Ga -0.051 0.046 36.809", "Ga 2.266 3.324 36.799", "Ga 4.583 6.600 36.803", "Ga 3.425 0.047 38.809", "Ga 5.742 3.323 38.795", "Ga 1.108 6.601 38.795", "As 1.110 9.057 38.805", "As 3.426 2.503 38.798", "As 5.744 5.779 38.800", "Ga -0.051 0.046 40.801", "Ga 2.267 3.323 40.797", "Ga 4.584 6.600 40.798", "As 4.587 9.056 40.803", "As -0.048 2.503 40.794", "As 2.269 5.780 40.794", "As 1.111 9.056 42.798", "As 3.428 2.503 42.795", "As 5.745 5.779 42.796", "Ga 3.426 0.046 42.798", "Ga 5.743 3.322 42.792", "Ga 1.109 6.600 42.792", "As 4.587 9.056 44.794", "As -0.048 2.502 44.790", "As 2.270 5.779 44.790", "Ga -0.050 0.045 44.796", "Ga 2.268 3.322 44.794", "Ga 4.585 6.599 44.794", "Ga 3.427 0.045 46.789", "Ga 5.744 3.322 46.787", "Ga 1.109 6.599 46.787", "As 1.112 9.056 46.794", "As 3.429 2.502 46.793", "As 5.746 5.779 46.793", "Ga -0.049 0.045 48.793", "Ga 2.268 3.322 48.792", "Ga 4.585 6.599 48.792", "As 4.588 9.055 48.785", "As -0.047 2.501 48.783", "As 2.270 5.779 48.783", "As 1.112 9.055 50.794", "As 3.429 2.501 50.793", "As 5.747 5.778 50.793", "Ga 3.427 0.045 50.779", "Ga 5.744 3.322 50.779", "Ga 1.110 6.599 50.779", "As 4.582 9.060 52.777", "As -0.053 2.506 52.776", "As 2.264 5.783 52.776", "Ga -0.057 0.051 52.788", "Ga 2.260 3.328 52.788", "Ga 4.577 6.605 52.788", "Ga 3.471 0.013 54.818", "Ga 5.788 3.290 54.818", "Ga 1.154 6.568 54.818", "As 1.139 9.036 54.772", "As 3.456 2.482 54.772", "As 5.773 5.759 54.772"]}, "run_times": ["r²SCAN relaxation in our DFT code, 15 runs (168 atoms): 237 to 741 s each on 16 vCPUs (AMD EPYC).", "search of the dopant's sites with the learned potential PET-MAD (168 atoms): 320 s on 16 vCPUs (AMD EPYC).", "r²SCAN single point in our DFT code, 7 runs (168 atoms): 515 to 745 s each on 32 vCPUs (AMD EPYC).", "HSE06 single point in our DFT code, 4 runs (168 atoms): 154 to 310 s each on 60 vCPUs (AMD EPYC, Intel Xeon).", "r²SCAN single point in our DFT code, 8 runs (168 atoms): 106 to 216 s each on 16 vCPUs (AMD EPYC).", "HSE06 single point in our DFT code, 4 runs (168 atoms): 191 to 269 s each on 32 vCPUs (AMD EPYC).", "HSE06 single point in our DFT code, 3 runs (168 atoms): 4,109 to 9,843 s each on 60 vCPUs (AMD EPYC, Intel Xeon).", "r²SCAN band edges of a bulk crystal in our DFT code, 4 runs (2 atoms): 4 to 11 s each on 16 vCPUs (AMD EPYC).", "HSE06 band edges of a bulk crystal in our DFT code, 2 runs (2 atoms): 6 to 10 s each on 16 vCPUs (AMD EPYC)."]}